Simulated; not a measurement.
{"formula": "CoNbO4", "space_group": "C2/m", "property": "point defect", "of": {"defect": "interstitial Co"}, "method": {"name": "r²SCAN supercell at one k-point, searched from several starting structures in PBEsol, corrected for its size, and set against HSE06's band edges", "program": "VASP 6.6.1, with our DFT code for the band edges and the permittivity, and pydefect 0.10.1 for the correction"}, "notes": ["Charges from +3 to +1 were calculated, in a supercell of 96 atoms whose images lie 10.0 Å apart. There, at one mean-value k-point, away from Γ, VASP relaxed twelve defect structures with PBEsol, and then, with r²SCAN, the best at each charge that the defect held. A relaxation stops, often at its first step in the second functional, once it is predicted to gain under 4 meV more in the first or 8 meV in the second, and that gain is counted. One that runs out of steps may have up to 50 meV left. The size correction (after Kumagai and Oba) uses a static permittivity of 8.9 to 18.2 by axis.", "Where Co has a partly filled d or f shell, its levels are less sure, since r²SCAN misplaces such a shell. This method has missed carriers that trap themselves on low-spin Co in its oxides, so it may miss one on Co here, and a level near a band edge may in truth be deeper.", "The remaining notes are on the crystal's structure and ground state.", "The gap in r²SCAN is typically 20 to 30% too narrow, by our tests."], "caution": "Some of these results are doubtful; see the notes after them.", "structure": {"cell": {"a": 12.076, "b": 3.794, "c": 6.447, "beta": 107.84}, "sites": [["Co", "4i", 0.2047, 0, 0.3278], ["Nb", "4i", 0.1048, 0, 0.7371], ["O", "4i", 0.0571, 0, 0.3623], ["O", "4i", 0.1438, 0, 0.0272], ["O", "4i", 0.2635, 0, 0.6384], ["O", "4i", 0.3582, 0, 0.3021]], "relaxed_in": "r²SCAN", "starting_structure": "a measured one from the Crystallography Open Database"}, "values": {"host_band_gap_eV": 3.37, "stable_charges": [2, 1], "further_charges_may_be_stable": true, "transition_levels": [{"charges": "+2/+1", "above_valence_band_eV": null, "below_conduction_band_eV": null}], "formation_energy_with_fermi_level_at_valence_band_top_eV": {"+2": -1.52, "+1": null}, "formation_energy_with_fermi_level_in_mid_gap_eV": 1.84, "growth_for_these_energies": {"chemical_potentials_from_elements_at_0_K_eV": {"Co": -2.14}, "in_equilibrium_with": ["the phases into which the crystal would decompose, in its place", "solid Co₂O₃ (structure by analogy)", "solid Co₃O₄ from the Materials Project"]}, "unpaired_electrons": {"+2": 3, "+1": 4}}, "ground_state": {"method": "r²SCAN", "program": "our DFT code", "energy_above_hull_meV_per_atom": 38, "magnetic_order": "none"}, "notes_on_the_results": {"notes": ["Aligned by the mean electrostatic potential, HSE06's valence-band top lies 1.46 eV below r²SCAN's, and its conduction-band bottom 0.80 eV above r²SCAN's, whose gap is 1.11 eV with the supercell's settings. Unless it is said below, a deep level stays put while those edges move, so its depth changes by that edge's shift.", "It isn't known whether the defect can turn negative. At a charge of +1 the electron has a wide orbital made of the band's own states, so that electron's energy is counted from the conduction-band bottom, and moves with it from r²SCAN to HSE06.", "At a charge of +2, with three unpaired electrons and 84% of the atoms' spin on one Co, it has 4 O at 2.07 Å. At a charge of +1, with four unpaired electrons and 57% of the atoms' spin on one Co, it has 4 O at 2.08 Å.", "By these energies the crystal can't form from O₂ at 1000 K and 1 bar (−1.10 eV for O), so, of the growths that its competing phases allow, the one that needs the least of that gas is taken, whether or not it is the best. These energies put the crystal 38 meV per atom above its competing phases of other formulas, so it is taken as level with them, which narrows the chemical potentials' range or fixes them. From its element at 0 K, whatever else that would form, it costs 2.14 eV less.", "The following capture's numbers are only for information, and aren't settled, since the energy of one of its two charges isn't. At a charge of +1 the defect can capture a hole from the valence-band top, which frees 3.14 eV. The atoms then move, by 0.3 amu^½ Å in mass-weighted distance, and give 0.12 eV to phonons, so the emission peaks at 3.02 eV. Of that relaxation, 0.10 eV is the correction for the cell's size, mostly for the ions' polarisation beyond it. The motion and its forces are only those within the cell. They relax too little within the cell for the phonons' energy to be told from noise, but by a classical estimate the band is 0.19 eV wide at half its height at 300 K. As it came, that energy is 58 meV, for a Huang–Rhys factor of 2.1, which is only for information. The two states' parabolas cross 18.8 eV up, which is the classical barrier to capture without light. Any error in HSE06's gap passes into these energies.", "At a charge of +1 no state was found that holds the electron tightly, but it may well trap itself on Co, so that charge's energy and levels aren't settled. At a charge of 0 no state was found that holds the electron tightly, but it may well trap itself on Co, so that charge's energy and levels aren't settled. Whether a charge more negative than +1 is stable isn't known, since that turns on an energy that this method can't give.", "These numbers aren't settled, and are only for information. With the Fermi level at the valence-band top, the formation energy came out at 1.62 eV at a charge of +1 and 4.91 eV or less at 0. A bound isn't a run's energy, but that of the next charge with a weakly bound carrier added. Counted from the valence-band top, the runs put the level (+2/+1) at 3.15 eV.", "With the Fermi level less than 0.76 eV above the valence-band top its energy is below zero, so it would form until it had pushed the Fermi level back.", "Only its likeliest places were calculated, so a lower one may have been missed. Only the nearest neighbours are listed, so longer bonds may be left out. The host's Co may turn high-spin beside a defect, which wasn't sought, so lower states may have been missed. HSE06 may make the gap of a non-magnetic compound of Co far too wide, as it does pyrite's by over 1 eV, so levels may lie nearer one edge or both than is given. The edges' error also passes into the formation energies of charged states, and of those with a shallow or localised carrier.", "The remaining notes are on the crystal's structure and ground state.", "Learned potentials relaxed some other structures of this formula and put them higher, and DFT didn't calculate them, so one may still be lower."], "on_the_method": {"known_error": "This sort of defect wasn't checked systematically, but donors' levels deeper than 0.1 eV were 0.4 eV from measured ones on average, and anion vacancies' 0.6 eV; formation energies were 0.5 eV off for Schottky and Frenkel pairs, nearly all in halides, and a like calculation of neutral oxygen vacancies was 0.8 eV off."}}, "run_times": {"this_property": ["Our DFT code, r²SCAN single point (12 atoms, 72 k-points): 6 s on 4 vCPUs (AMD EPYC).", "Our DFT code, HSE06 single point with band energies (12 atoms, 135 k-points, bands at 4 k-points): 2.2 min on 16 vCPUs (AMD EPYC).", "Our DFT code, r²SCAN single point with band energies (12 atoms, 128 k-points, bands at 4 k-points): 12 s on 4 vCPUs (AMD EPYC).", "Our DFT code, r²SCAN DFPT Γ-point phonons, permittivity and Born charges with their ground state (12 atoms, 160 k-points, further k-points of its own for the field's response): 1.7 min on 16 vCPUs (AMD EPYC).", "pydefect, finite-size charge corrections, 18 runs: 2 to 3 s each on 4 vCPUs, summing to 43 s.", "Its runs, timed or not, include those on the perfect crystal, and any on an element, but not those behind its hull of competing phases."]}}